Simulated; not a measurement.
{"subject": "Ge with Te on 3.12% of the Ge sites (1.4×10²¹ cm⁻³)", "series": ["Dopants on 3.12% of the Ge sites of Ge (1.4×10²¹ cm⁻³)", "Te in Ge"], "host": {"name": "Ge", "space_group": "Fd-3m", "conventional_vectors_ang": {"a": [5.676, 0.0, 0.0], "b": [0.0, 5.676, 0.0], "c": [0.0, 0.0, 5.676]}, "about": "Its lattice was relaxed beforehand in our DFT code, with r²SCAN. Its conduction edge is taken at L, whose valleys hold nearly all of its electrons, though at this lattice most of these methods put the valley at Γ a little lower.", "conduction_edge_at": "L", "valence_edge_at": "Γ"}, "cell": {"about": "One neutral dopant in a periodic cell with the undoped lattice, so the dopants form an ordered array, all of them substitutional, with no pairs, clusters or compensating defects. It doesn't show whether so much can be dissolved, or how much of it would be active in a real sample. In particular, one neutral dopant can't form a negative DX centre by taking another's electron.", "formula": "Ge31Te", "nearest_dopants_apart_ang": 9.8, "vectors_ang": [[-5.676, 5.676, 5.676], [5.676, -5.676, 5.676], [5.676, 5.676, -5.676]]}, "structure": {"method": "r²SCAN in VASP 6.6.1 (our patched build), on a k-mesh of 3×3×3, through Γ, with our own optimiser. PBEsol first relaxed 6 starts with no symmetry in a cell of 64 atoms: the dopant on its site, with its neighbours moved out or in, with a bond broken in either of two ways, and shaken. r²SCAN then relaxed the lowest few there, each with the symmetry that it nearly had, and the best once more with no symmetry and a bond stretched. The lowest, and up to three others that might be lower at this concentration, were then relaxed in this cell. A form with less symmetry is taken only if it's lower by about 0.03 eV. In r²SCAN, a dopant whose valence differs from the replaced atom's began with a moment, and unless one is given lost it, or was lower without it. A hybrid's own relaxation, which wasn't run, might trap a carrier that this leaves free.", "known_error": "The search can miss a lower form for a dopant with two or more spare electrons. ", "site": "Ge site, beside 4 Ge", "point_group": "-43m", "keeps_the_site's_symmetry": true, "dopant's_move_ang": 0.0, "bonds_ang": ["Ge 2.732", "Ge 2.732", "Ge 2.732", "Ge 2.732"], "the_replaced_atom's_bonds_ang": ["Ge 2.458", "Ge 2.458", "Ge 2.458", "Ge 2.458"], "atoms_near_the_dopant_ang": ["Te 0.000 0.000 0.000", "Ge -1.577 1.577 1.577", "Ge -1.577 -1.577 -1.577", "Ge 1.577 -1.577 1.577", "Ge 1.577 1.577 -1.577", "Ge -0.024 -2.872 2.872", "Ge -0.024 2.871 -2.871", "Ge -2.871 -0.024 2.872", "Ge 2.872 2.872 0.024", "Ge 2.872 0.024 2.872", "Ge -2.871 2.871 -0.024", "Ge 0.024 2.871 2.872", "Ge 0.024 -2.872 -2.871", "Ge 2.872 -0.024 -2.871", "Ge 2.872 -2.872 -0.024", "Ge -2.871 0.024 -2.871", "Ge -2.871 -2.872 0.024"]}, "lattice_strain": {"method": "r²SCAN in VASP 6.6.1 (our patched build): the doped cell's stress, less the undoped cell's and corrected for the plane waves' cutoff and the forces left on its atoms, over the host's stiffness. This is the strain that would free the cell, to first order, averaged over the dopant's orientations. It includes the free carriers' own effect. The bands below are at the undoped lattice, and the gap's further change is the undoped host's under this strain, in r²SCAN.", "known_error": "Against measured lattices, for 17 dopants in Si, Ge, diamond, GaAs, GaSb and two oxides, the median error in the strain over the dopants' density was 0.25 Å³, or 9%, with every sign right, which passed our check. In those oxides, Nb's in SrTiO₃ was 1% too large, and Sn's in In₂O₃ 37% too small. It has no layered host. ", "mean_linear_strain_percent": 0.95, "linear_strain_over_the_dopants'_density_ang3": 6.95, "gap's_further_change_eV": -0.097}, "bands": {"method": "Each method is a self-consistent run in VASP 6.6.1 (our patched build) on the structure above, with a Gaussian smearing of 0.08 eV and no spin–orbit coupling. Our own script unfolds its orbitals by projecting them on the host's Bloch states. A doped cell's band edge is where most of the weight of the host's edge state has gone, so the dopant's own states may lie in the gap beyond it. Where the dopant splits degenerate states, an edge or valley is the mean of those that fold onto one k-point of the cell. Changes are from the same cell with no dopant, and an edge's own shift is against the mean potential at the cores of the host's atoms beyond the dopant's neighbours. A share on an atom is that of the weight within all the atoms' spheres. Carriers count as free where over half of their orbital (or 35%, if that gives a whole number of them) lies on the host's few states nearest the edge, or nearly all on its nearest dozen, and the edge itself holds some. Two filled orbitals that share one such state evenly count as one. The plane waves reach 330 eV, with the PAW files Ge_GW and Te_GW. The undoped host's Fermi surface for that many carriers comes from fine k-meshes of its primitive cell, in the same method, at 0 K, and gives the rigid bands' values. The unfolded band's shift and slope at 4 pairs of k-points then give the values with the dopant, and those with the same carriers in a uniform background in its place. Those points lie away from the array's Bragg planes, on HSE06's surface for the nearest of 0.5, 1, 2 or 3 carriers in the cell. An ordered array also slows an orbital just by mixing in the host's states that it folds nearby, as a random alloy wouldn't. So the slope is divided by that which the same mixture of up to 14 of the nearest would have in the rigid bands. The Fermi level and the edges keep the array's repulsion between those states, except among nearly level ones, whose mean is taken. The optical mass is ne²/ε₀ωp², with ωp unscreened, so a measured plasma edge lies lower by about √ε∞. It has no enhancement by phonons. None of these functionals has the carriers' dynamical screening, which narrows a real doped crystal's gap, and only the hybrid has part of their exchange. The absorption edge is the lowest vertical transition that the carriers don't block, whether or not it's allowed, with no excitons or band tails. The band that holds no carriers is taken to shift as its edge does. The array folds host states near the conduction edge onto each other, and the dopant's self-consistent potential mixes them. The scattering potential is the root-mean-square matrix element between those that first become nearly level, about 0.03 eV from the edge and 1.11 Å⁻¹ apart, times the cell's volume. Where a second band is nearly level at the same wavevector, the mean includes the element with it too, which may be zero by symmetry. In the Born approximation the rate of scattering between them goes as its square. It isn't a mobility, and says nothing of scattering between other states. It's left out where the dopant mixes them strongly with further levels.", "known_error": "The masses missed our check against measured plasma energies: for 10 pairs of host and dopant, HSE06's median error was 32%, and the meta-GGAs' 19 to 34%. In HSE06, Mo in In₂O₃ got no mass, and counts as a miss. P in Ge was within 1%, Sn in In₂O₃ about 10% too light, C in GaAs 45% too heavy, and Nb in SrTiO₃ 65% too light. Two labs' masses for Al in ZnO themselves differ by a factor of 1.8. The rise of the absorption edge, or of the Fermi level over the valence edge, missed our check: for 10 donors in oxides and GaN, HSE06's was always above the measured one, by a median of 0.24 eV, or 82%, and the meta-GGAs' by 0.23 to 0.29 eV. It had the right order in 39 of the 41 pairs of one lab's samples that differ by over 0.05 eV. The gap's narrowing by carriers missed our check: for Si in β-Ga₂O₃ and Zn in GaAs, HSE06 gave only about 12% of that inferred from measurements, and the meta-GGAs about 5%. In our tests on F in ZnO and Al in Si, a cutoff of 620 eV with finer grids moved the meta-GGAs' change of gap, Fermi level and mass by at most 1%. For Al in 54 atoms of Si, a finer k-mesh moved HSE06's by 3%, 1% and under 1%. The array's shape matters. For 147 dopants in two shapes of cell, scaled to one concentration, r²SCAN's change of gap differed by a median of 0.012 eV (28% of it), and for one in ten by over 0.04 eV, or more than its own size. Between two shapes of cell, for 120 donors and acceptors in r²SCAN, the dopant's effect on the Fermi level differed by a median of 0.006 eV (2% of its depth), and for one in ten by over 0.04 eV (9%). Its effect on the mass differed by under 4% of the mass for nine in ten. ", "HSE06, a screened hybrid": {"k_mesh": "2×2×2, shifted off Γ", "spin": "It was run without spin.", "outcome": "Each dopant gives 2 free electrons to the host's conduction band, or 2.7×10²¹ cm⁻³.", "undoped_gap_eV": 0.733, "gap_change_eV": -0.015, "conduction_edge": {"shift_eV": -0.192, "weight_kept_percent": 97, "on_the_dopant_percent": 3.7, "split_between": [{"shift_eV": -0.539, "weight_percent": 23}, {"shift_eV": -0.085, "weight_percent": 74}]}, "valence_edge": {"shift_eV": -0.176, "weight_kept_percent": 95, "on_the_dopant_percent": 4.6}, "next_valleys": [{"band": "conduction", "at": "Γ", "from_the_edge_when_undoped_eV": -0.047, "change_eV": null}, {"band": "conduction", "at": "0.81 of the way from Γ to X", "from_the_edge_when_undoped_eV": 0.323, "change_eV": -0.147}], "free_electrons": {"with_the_dopant": {"fermi_level_above_the_conduction_edge_eV": 0.558, "fermi_level_above_the_valence_edge_eV": 1.276, "absorption_edge's_rise_eV": 0.611, "optical_mass_in_electron_masses": 0.238, "unscreened_plasma_energy_eV": 3.98}, "undoped_in_a_uniform_background": {"gap_change_eV": -0.057, "fermi_level_above_the_conduction_edge_eV": 0.647, "absorption_edge's_rise_eV": 0.657, "optical_mass_in_electron_masses": 0.238, "unscreened_plasma_energy_eV": 3.98}, "undoped_with_rigid_bands": {"fermi_level_above_the_conduction_edge_eV": 0.668, "absorption_edge's_rise_eV": 0.736, "optical_mass_in_electron_masses": 0.242, "unscreened_plasma_energy_eV": 3.94, "states_at_the_fermi_level_per_eV_cm3": 1.1e+22}}, "band_at_the_fermi_surface": {"slope_over_the_undoped_band's": 1.02, "at_each_pair_of_k_points": [1.21, 1.0, 0.98, 0.99], "with_only_the_seven_nearest_put_down_to_the_array": 0.86, "with_the_array's_own_slowing": 0.68, "weight_kept_percent": 71, "on_the_dopant_percent": 12.0, "mostly_in_its_shell": "s", "on_the_replaced_atom_when_undoped_percent": 3.1}, "scattering_potential_for_electrons_eV_ang3": 81.0, "notes": ["In this method the undoped conduction band has another state 0.03 eV further into the gap than the edge that is followed, and so a narrower gap than is given."]}, "r²SCAN, a meta-GGA": {"k_mesh": "6×6×6, shifted off Γ", "spin": "It was started with a moment, and lost it.", "outcome": "Each dopant gives 2 free electrons to the host's conduction band, or 2.7×10²¹ cm⁻³.", "undoped_gap_eV": 0.448, "gap_change_eV": 0.011, "conduction_edge": {"shift_eV": -0.183, "weight_kept_percent": 97, "on_the_dopant_percent": 3.7, "split_between": [{"shift_eV": -0.483, "weight_percent": 23}, {"shift_eV": -0.09, "weight_percent": 74}]}, "valence_edge": {"shift_eV": -0.195, "weight_kept_percent": 94, "on_the_dopant_percent": 4.9}, "next_valleys": [{"band": "conduction", "at": "Γ", "from_the_edge_when_undoped_eV": -0.062, "change_eV": -0.01}, {"band": "conduction", "at": "0.81 of the way from Γ to X", "from_the_edge_when_undoped_eV": 0.346, "change_eV": -0.109}], "free_electrons": {"with_the_dopant": {"fermi_level_above_the_conduction_edge_eV": 0.58, "fermi_level_above_the_valence_edge_eV": 1.04, "absorption_edge's_rise_eV": 0.686, "optical_mass_in_electron_masses": 0.248, "unscreened_plasma_energy_eV": 3.9}, "undoped_in_a_uniform_background": {"gap_change_eV": -0.023, "fermi_level_above_the_conduction_edge_eV": 0.664, "absorption_edge's_rise_eV": 0.735, "optical_mass_in_electron_masses": 0.245, "unscreened_plasma_energy_eV": 3.92}, "undoped_with_rigid_bands": {"fermi_level_above_the_conduction_edge_eV": 0.675, "absorption_edge's_rise_eV": 0.769, "optical_mass_in_electron_masses": 0.246, "unscreened_plasma_energy_eV": 3.91, "states_at_the_fermi_level_per_eV_cm3": 1.1e+22}, "rigid_bands'_change_with_spin_orbit_coupling": {"fermi_level's_depth_eV": 0.0, "optical_mass_percent": 0}}, "band_at_the_fermi_surface": {"slope_over_the_undoped_band's": 1.0, "at_each_pair_of_k_points": [1.15, 0.98, 0.97, 0.97], "with_only_the_seven_nearest_put_down_to_the_array": 0.86, "with_the_array's_own_slowing": 0.7, "weight_kept_percent": 72, "on_the_dopant_percent": 12.0, "mostly_in_its_shell": "s", "on_the_replaced_atom_when_undoped_percent": 3.1}, "scattering_potential_for_electrons_eV_ang3": 70.0, "notes": ["In this method the undoped conduction band has another state 0.06 eV further into the gap than the edge that is followed, and so a narrower gap than is given."]}, "TASK, a meta-GGA made for band gaps": {"k_mesh": "6×6×6, shifted off Γ", "spin": "It was started with a moment, and lost it.", "outcome": "Each dopant gives 2 free electrons to the host's conduction band, or 2.7×10²¹ cm⁻³.", "undoped_gap_eV": 0.785, "gap_change_eV": -0.015, "conduction_edge": {"shift_eV": -0.213, "weight_kept_percent": 96, "on_the_dopant_percent": 3.6, "split_between": [{"shift_eV": -0.571, "weight_percent": 23}, {"shift_eV": -0.103, "weight_percent": 74}]}, "valence_edge": {"shift_eV": -0.198, "weight_kept_percent": 96, "on_the_dopant_percent": 4.7}, "next_valleys": [{"band": "conduction", "at": "Γ", "from_the_edge_when_undoped_eV": -0.077, "change_eV": -0.013}, {"band": "conduction", "at": "0.81 of the way from Γ to X", "from_the_edge_when_undoped_eV": 0.439, "change_eV": -0.176}], "free_electrons": {"with_the_dopant": {"fermi_level_above_the_conduction_edge_eV": 0.581, "fermi_level_above_the_valence_edge_eV": 1.352, "absorption_edge's_rise_eV": 0.697, "optical_mass_in_electron_masses": 0.247, "unscreened_plasma_energy_eV": 3.91}, "undoped_in_a_uniform_background": {"gap_change_eV": -0.046, "fermi_level_above_the_conduction_edge_eV": 0.705, "absorption_edge's_rise_eV": 0.788, "optical_mass_in_electron_masses": 0.233, "unscreened_plasma_energy_eV": 4.02}, "undoped_with_rigid_bands": {"fermi_level_above_the_conduction_edge_eV": 0.725, "absorption_edge's_rise_eV": 0.856, "optical_mass_in_electron_masses": 0.235, "unscreened_plasma_energy_eV": 4.0, "states_at_the_fermi_level_per_eV_cm3": 1.1e+22}}, "band_at_the_fermi_surface": {"slope_over_the_undoped_band's": 0.95, "at_each_pair_of_k_points": [0.96, 0.95, 0.95], "with_only_the_seven_nearest_put_down_to_the_array": 0.81, "with_the_array's_own_slowing": 0.66, "weight_kept_percent": 63, "on_the_dopant_percent": 12.0, "mostly_in_its_shell": "s", "on_the_replaced_atom_when_undoped_percent": 3.1}, "scattering_potential_for_electrons_eV_ang3": 84.0, "notes": ["At some of the sampled k-points the unfolded band isn't well defined, and the values rest on the others.", "The mass with the dopant is rough, and may change much with the cell, since the band keeps only 63% of its weight at the sampled k-points.", "In this method the undoped conduction band has another state 0.08 eV further into the gap than the edge that is followed, and so a narrower gap than is given."]}, "LAK, a meta-GGA made for gaps and bonding": {"k_mesh": "6×6×6, shifted off Γ", "spin": "It was started with a moment, and lost it.", "outcome": "Each dopant gives 2 free electrons to the host's conduction band, or 2.7×10²¹ cm⁻³.", "undoped_gap_eV": 0.754, "gap_change_eV": -0.021, "conduction_edge": {"shift_eV": -0.199, "weight_kept_percent": 96, "on_the_dopant_percent": 4.1, "split_between": [{"shift_eV": -0.538, "weight_percent": 22}, {"shift_eV": -0.097, "weight_percent": 74}]}, "valence_edge": {"shift_eV": -0.178, "weight_kept_percent": 96, "on_the_dopant_percent": 4.6}, "next_valleys": [{"band": "conduction", "at": "Γ", "from_the_edge_when_undoped_eV": 0.032, "change_eV": null}, {"band": "conduction", "at": "0.81 of the way from Γ to X", "from_the_edge_when_undoped_eV": 0.301, "change_eV": -0.112}], "free_electrons": {"undoped_in_a_uniform_background": {"gap_change_eV": -0.024, "fermi_level_above_the_conduction_edge_eV": 0.623, "absorption_edge's_rise_eV": 0.597, "optical_mass_in_electron_masses": 0.257, "unscreened_plasma_energy_eV": 3.83}, "undoped_with_rigid_bands": {"fermi_level_above_the_conduction_edge_eV": 0.629, "absorption_edge's_rise_eV": 0.627, "optical_mass_in_electron_masses": 0.258, "unscreened_plasma_energy_eV": 3.82, "states_at_the_fermi_level_per_eV_cm3": 1.2e+22}}, "scattering_potential_for_electrons_eV_ang3": 79.0, "notes": ["We couldn't follow the unfolded band at the sampled k-points, where the dopant mixes strongly with it or another band crosses it, so it's given no Fermi level or mass."]}, "agreement": "The methods agree on the number of free carriers. At the undoped lattice the gap narrows in HSE06, TASK and LAK, and widens in r²SCAN. Against the rigid bands', the optical mass changes by no more than 8% in HSE06, r²SCAN and TASK."}, "run_times": ["PBEsol relaxation of a doped cell in VASP, 6 runs (64 atoms): 140 to 529 s each on 8 vCPUs (AMD EPYC, Intel Xeon).", "r²SCAN relaxation of a doped cell in VASP, 2 runs (64 atoms): 631 to 1,078 s each on 16 vCPUs (AMD EPYC).", "r²SCAN relaxation of a doped cell in VASP (64 atoms): 838 s on 32 vCPUs (AMD EPYC).", "r²SCAN relaxation of a doped cell in VASP, 2 runs (32 atoms): 211 to 248 s each on 8 vCPUs (Intel Xeon).", "r²SCAN bands of the doped cell in VASP, 2 runs (32 atoms): 340 to 522 s each on 16 vCPUs (AMD EPYC).", "r²SCAN stress of the doped cell in VASP (32 atoms): 391 s on 16 vCPUs (AMD EPYC).", "r²SCAN stress of the undoped cell in VASP (32 atoms): 370 s on 8 vCPUs (AMD EPYC).", "r²SCAN bands of the undoped cell in VASP (32 atoms): 208 s on 16 vCPUs (AMD EPYC).", "r²SCAN bands of the undoped cell with carriers in a uniform background in VASP (32 atoms): 362 s on 16 vCPUs (Intel Xeon).", "TASK bands of the doped cell in VASP (32 atoms): 385 s on 16 vCPUs (AMD EPYC).", "TASK bands of the undoped cell in VASP (32 atoms): 300 s on 16 vCPUs (AMD EPYC).", "TASK bands of the undoped cell with carriers in a uniform background in VASP (32 atoms): 271 s on 16 vCPUs (AMD EPYC).", "LAK bands of the doped cell in VASP (32 atoms): 691 s on 16 vCPUs (Intel Xeon).", "LAK bands of the undoped cell in VASP (32 atoms): 331 s on 16 vCPUs (Intel Xeon).", "LAK bands of the undoped cell with carriers in a uniform background in VASP (32 atoms): 271 s on 16 vCPUs (AMD EPYC).", "HSE06 bands of the doped cell in VASP (32 atoms): 733 s on 16 vCPUs (AMD EPYC).", "HSE06 bands of the undoped cell in VASP (32 atoms): 538 s on 16 vCPUs (Intel Xeon).", "HSE06 bands of the undoped cell with carriers in a uniform background in VASP (32 atoms): 745 s on 16 vCPUs (AMD EPYC)."]}